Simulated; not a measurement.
{"formula": "BaMg(SO4)2", "space_group": "R-3", "property": "Seebeck coefficient against doping and temperature", "of": {"carriers": "holes"}, "method": {"name": "Boltzmann equation at a constant relaxation time, on r²SCAN's bands with spin–orbit coupling", "program": "The DFT code and BoltzTraP2 26.3.1", "known_error": "In our only tests with gaps over 1 eV in r²SCAN, on three oxides and TiCoSb, whose gaps reach 2.2 eV, it fell short of all 14 measured coefficients, typically by a third."}, "notes": ["BoltzTraP2 interpolated the bands from 114 k-points that symmetry leaves distinct, and misses further points near the edges by about 1 meV.", "Each mass is that of one parabolic band with as many holes and the same conductivity or Seebeck coefficient.", "The values without an axis are for grains of all orientations side by side.", "While one sign of carrier conducts, the coefficient depends on how the relaxation time changes with energy, and not on its length. The second set of values has scattering in proportion to the density of states, which in doped crystals missed measurements by more, nearly always falling short, and sometimes had the wrong sign.", "Doping only moves the Fermi level in the static crystal's bands, which is crude at 10²¹ per cm³. Phonon drag and polarons are left out, and whether the crystal can be so doped or so heated isn't calculated.", "The remaining notes are on the crystal's structure and ground state.", "The gap in r²SCAN is typically 20 to 30% too narrow, by our tests."], "caution": "Some of these results are doubtful; see the notes after them.", "structure": {"cell": {"a": 4.903, "c": 21.958}, "sites": [["Ba", "3a", 0, 0, 0], ["Mg", "3b", 0, 0, 0.5], ["S", "6c", 0, 0, 0.2431], ["O", "6c", 0, 0, 0.3109], ["O", "18f", 0.0249, 0.2986, 0.2227]], "relaxed_in": "r²SCAN", "starting_structure": "a calculated one from the Alexandria database"}, "values": {"net_doping_per_cm3": [1e+18, 1e+19, 1e+20, 1e+21], "seebeck_coefficient_microvolt_per_K": {"300 K": [735, 537, 342, 162], "600 K": [826, 628, 430, 236], "900 K": [877, 679, 480, 284]}, "seebeck_coefficient_with_scattering_by_density_of_states_microvolt_per_K": {"300 K": [639, 442, 251, 98], "600 K": [755, 557, 360, 171], "900 K": [817, 620, 422, 227]}, "seebeck_coefficient_by_axis_microvolt_per_K": {"a": {"300 K": [742, 544, 348, 167], "600 K": [828, 630, 432, 238], "900 K": [877, 679, 480, 284]}, "c": {"300 K": [699, 501, 305, 127], "600 K": [810, 612, 415, 226], "900 K": [877, 679, 481, 287]}}, "conductivity_over_relaxation_time_1e18_per_ohm_m_s": {"300 K": [0.0051, 0.051, 0.5, 4.6], "600 K": [0.0033, 0.033, 0.33, 3.1], "900 K": [0.0023, 0.023, 0.23, 2.2]}, "conductivity_over_relaxation_time_by_axis_1e18_per_ohm_m_s": {"a": {"300 K": [0.0064, 0.064, 0.63, 5.9], "600 K": [0.0044, 0.044, 0.43, 4.1], "900 K": [0.003, 0.03, 0.3, 2.9]}, "c": {"300 K": [0.0026, 0.025, 0.25, 1.9], "600 K": [0.0013, 0.013, 0.13, 1.2], "900 K": [0.00089, 0.0089, 0.088, 0.83]}}, "fermi_level_below_the_valence_band_top_eV": {"300 K": [-0.15, -0.09, -0.03, 0.04], "600 K": [-0.38, -0.26, -0.14, -0.01], "900 K": [-0.63, -0.45, -0.27, -0.09]}, "conductivity_mass_in_electron_masses": {"300 K": [5.5, 5.5, 5.6, 6.2], "600 K": [8.4, 8.4, 8.5, 9.1], "900 K": [12, 12, 12, 13]}, "seebeck_mass_in_electron_masses": {"300 K": [6.5, 6.5, 6.6, 6.8], "600 K": [6.6, 6.6, 6.6, 6.5], "900 K": [6.5, 6.5, 6.5, 6.4]}, "highest_power_factor_over_relaxation_time_1e10_W_per_m_K2_s": {"300 K": 12, "600 K": 17, "900 K": 18}, "doping_at_that_power_factor_per_cm3": {"300 K": 1e+21, "600 K": 1e+21, "900 K": 1e+21}, "seebeck_coefficient_at_that_power_factor_microvolt_per_K": {"300 K": 162, "600 K": 236, "900 K": 284}, "gap_of_these_bands_eV": 7.0}, "ground_state": {"method": "r²SCAN", "program": "dft", "energy_above_hull_meV_per_atom": 5, "magnetic_order": "none"}, "notes_on_the_results": {"notes": ["The holes are so heavy that they may hop rather than move in bands, which the calculation assumes.", "The bands have a gap of 7.00 eV, against a gap of 7.01 eV without spin–orbit coupling.", "Within 0.3 eV of their top, the valence bands have maxima at the zone-boundary point k = (0, 0, 1.5) (one valley), at the zone-boundary point k = (0, 0, 1.5) (one valley, 0.03 eV lower), at a point near k = (0.58, −0.29, 0.73) (2 valleys, 0.20 eV lower), at a point near k = (0.38, 0.2, 0.07) (2 valleys, 0.25 eV lower) and further off at other points. Here k is in the reciprocal axes of the conventional cell. Valleys with a barrier of under 15 meV between them count as one.", "The highest power factor is sought among the dopings of 10¹⁷ to 10²¹ per cm³ that give the coefficient the carriers' own sign, and leave the Fermi level within 0.5 eV of the gap. At 300, 600 and 900 K it is still rising at one of those limits."]}, "run_times": {"this_property": ["r²SCAN+SOC single point with band energies, 3 runs (12 atoms, 81 k-points): from 12 s (bands at 46 k-points) to 13 s (bands at 72 k-points) on 16 vCPUs (AMD EPYC), summing to 37 s.", "BoltzTraP2, band interpolation and Boltzmann transport (12 atoms, 10 bands, 114 irreducible k-points): 6 s on 4 vCPUs (AMD EPYC).", "BoltzTraP2, band interpolation and search for valleys (12 atoms, 10 bands, 114 irreducible k-points): 3 s on 4 vCPUs (AMD EPYC).", "Together these used 10 vCPU-minutes."]}}